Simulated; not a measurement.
{"formula": "Rb2ZnNp3O12", "space_group": "C2/m", "property": "Bader charges", "method": {"name": "r²SCAN+U (U = 1 eV on Np), with Bader's analysis of the density", "program": "our DFT code", "known_error": "In our tests on over 100 crystals, our DFT code's and VASP's mean charges of an element differed by 0.01 e in the median, and by about 0.3 e at most, in perchlorates, where our DFT code's match a calculation with all the electrons."}, "notes": ["Sites are numbered by element in the order of the structure's list, and are given only where an element's atoms differ by 0.05 e or more.", "A Bader charge is not an oxidation state: in a salt it's usually smaller, and in an alloy it also counts how the atoms share the space.", "Our own script averages the atoms' charges, and gives any maximum of the density on a bond between two like atoms of a non-metal or metalloid to those atoms.", "The values leave out spin–orbit coupling.", "The remaining notes are on the crystal's structure and ground state.", "The ground state's moments on neptunium are the spins alone, without the orbital moments that spin–orbit coupling brings. The real moments on neptunium, and their order, may be quite different, or they may vanish.", "With spin–orbit coupling a gap in r²SCAN+U is usually too narrow, so it needn't be nearer the real one than the gap without.", "r²SCAN+U can choose the wrong magnetic order, or give one to a crystal that really has none.", "With a U, an order of the f orbitals can distort a crystal far more than it really does."], "caution": "The crystal's structure or ground state is in some doubt; see the notes after the results.", "values": {"mean_charges_e": {"Rb": 0.93, "Zn": 1.47, "Np": 2.94, "O": -1.01}, "charges_of_unlike_sites_e": {"Np1": 2.87, "Np2": 2.98, "O1": -1.0, "O2": -1.06, "O3": -0.94, "O4": -1.07}, "mean_basin_volumes_Å3": {"Rb": 31.3, "Zn": 8.5, "Np": 13.6, "O": 16.3}}, "structure": {"cell": {"a": 12.498, "b": 7.925, "c": 7.311, "beta": 120.55}, "sites": [["Rb", "4i", 0.3637, 0, 0.6055], ["Zn", "2a", 0, 0, 0], ["Np", "2c", 0, 0, 0.5], ["Np", "4e", 0.25, 0.25, 0], ["O", "4i", 0.0631, 0, 0.3174], ["O", "4i", 0.3188, 0, 0.0628], ["O", "8j", 0.1279, 0.19, 0.0617], ["O", "8j", 0.1316, 0.198, 0.6831]], "relaxed_in": "r²SCAN+U (U = 1 eV on Np)", "starting_structure": "a calculated one from the Alexandria database"}, "ground_state": {"method": "r²SCAN+U", "program": "our DFT code", "energy_above_hull_meV_per_atom": 62, "magnetic_order": "ferromagnetic", "kind_of_order_is_decided_in_this_method": false}, "notes_on_the_results": {"notes": ["The remaining notes are on the crystal's structure and ground state.", "The crystal's relaxation began in space group R-3m with 18 atoms in the primitive cell, and didn't keep that symmetry.", "The magnetic order is undecided, since the lowest states are too close to rank with confidence. The spins lie 7.3 Å or more apart and hardly couple, so they would be paramagnetic at all but the lowest temperatures."]}, "run_times": {"this_property": ["Our DFT code, r²SCAN+U single point with Bader charges (18 atoms, 144 k-points, spin-polarised): 1.8 min on 16 vCPUs (Intel Xeon)."]}}